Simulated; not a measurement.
{"formula": "CHCl3", "space_group": "Pnma", "property": "Bader charges", "method": {"name": "r²SCAN+rVV10, with Bader's analysis of the density", "program": "our DFT code", "known_error": "In our tests on over 100 crystals, our DFT code's and VASP's mean charges of an element differed by 0.01 e in the median, and by about 0.3 e at most, in perchlorates, where our DFT code's match a calculation with all the electrons."}, "notes": ["A Bader charge is not an oxidation state: in a salt it's usually smaller, and in an alloy it also counts how the atoms share the space.", "Our own script averages the atoms' charges, and gives any maximum of the density on a bond between two like atoms of a non-metal or metalloid to those atoms.", "The remaining notes are on the crystal's structure and ground state.", "In a crystal of molecules, the gap in r²SCAN+rVV10 was typically 35 to 45% narrower than by G₀W₀ in our tests."], "structure": {"cell": {"a": 7.252, "b": 9.292, "c": 5.745}, "sites": [["C", "4c", 0.0858, 0.25, 0.0214], ["H", "4c", 0.4403, 0.25, 0.4339], ["Cl", "4c", 0.1027, 0.25, 0.7138], ["Cl", "8d", 0.1877, 0.0941, 0.1431]], "relaxed_in": "r²SCAN+rVV10", "starting_structure": "a measured one from the Crystallography Open Database"}, "values": {"mean_charges_e": {"C": 0.37, "H": 0.17, "Cl": -0.18}, "mean_basin_volumes_Å3": {"C": 7.2, "H": 5.0, "Cl": 28.1}}, "ground_state": {"method": "r²SCAN+rVV10", "program": "our DFT code", "energy_above_hull_meV_per_atom": 60, "magnetic_order": "none"}, "notes_on_the_results": {"notes": ["The remaining notes are on the crystal's structure and ground state.", "Its volume ends 5% smaller than in the measured structure from which it began. The calculation leaves out thermal and zero-point expansion."]}, "run_times": {"this_property": ["Our DFT code, r²SCAN+rVV10 single point with Bader charges (20 atoms, 96 k-points): 11 s on 16 vCPUs (AMD EPYC)."]}}